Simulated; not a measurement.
{"formula": "Ba4PdP2", "space_group": "I-42d", "property": "piezoelectric response", "method": {"name": "r²SCAN+rVV10, from the Berry phases and stresses of strained cells, the Born charges and the vibrations at Γ, at 0 K, with the response to a field in r²SCAN", "program": "dft", "known_error": "In our tests of r²SCAN on three crystals like wurtzite, d₃₃ was 2 to 20% from the measured one, and a soft crystal's coefficients, or those whose electrons' and atoms' parts largely cancel, can be much further off."}, "notes": ["The coefficients are the independent ones of one domain, in Voigt's notation, with x along a and y in the plane of a and b. e is for a held strain, and d for a free crystal. Both change sign in the inverted crystal."], "caution": "The crystal's structure or ground state is in some doubt; see the notes after the results.", "structure": {"cell": {"a": 9.713, "c": 9.706}, "sites": [["Ba", "16e", 0.0712, 0.1804, 0.3112], ["Pd", "4a", 0, 0, 0], ["P", "8d", 0.3744, 0.25, 0.125]], "relaxed_in": "r²SCAN+rVV10", "starting_structure": "a calculated one from the Alexandria database"}, "values": {"largest_longitudinal_e_C_per_m2": 0.04, "largest_longitudinal_d_pC_per_N": 1.7, "largest_shear_d_pC_per_N": 19.4, "size_of_hydrostatic_d_pC_per_N": 0.0, "largest_longitudinal_g_mV_m_per_N": 7.0, "largest_thickness_coupling_k2_percent": 0.0, "largest_shear_thickness_coupling_k2_percent": 0.2, "largest_clamped_film_e31f_C_per_m2": 0.28, "largest_harvesting_figure_GPa": 0.29, "e_C_per_m2": {"e14": -0.08, "e36": 0.27}, "d_pC_per_N": {"d14": -5.3, "d36": 19.4}, "elastic_constants_GPa": {"C11": 72.5, "C12": 16.2, "C13": 15.8, "C33": 66.6, "C44": 15.6, "C66": 13.8}}, "ground_state": {"method": "r²SCAN+rVV10", "program": "dft", "energy_above_hull_meV_per_atom": 0, "magnetic_order": "none"}, "notes_on_the_results": {"notes": ["The longitudinal e is largest in size along (x, y, z) = (0.58, 0.58, 0.58), at +0.04 C/m². Of that, +0.06 comes from the electrons with the atoms held, and −0.02 from the atoms' shifts.", "A plate's most nearly longitudinal thickness vibration has a coupling k² of under 0.1%, however the plate is cut. A shear thickness vibration's k² is up to 0.2%, with the normal along (x, y, z) = (0.73, 0.00, 0.68). Its motion is along (x, y, z) = (0.00, 1.00, 0.00), with an e of 0.09 C/m² in size and a stiffness at zero field of 14.6 GPa. The static permittivity along that normal is 27.6.", "In a film that its substrate holds in the plane, the transverse coefficient e₃₁,f, which is the charge on its faces for a stretch in the plane, is up to 0.28 C/m² in size, with the film's normal along (x, y, z) = (0.26, 0.26, 0.93). With that normal, e₃₁,f is −0.28 C/m² for a stretch along (x, y, z) = (0.71, −0.71, 0.00), against +0.22 for one across that. Of the −0.28, −0.10 comes from the electrons with the atoms held, and −0.18 from the atoms' shifts, to which the vibration at 193 cm⁻¹ (94% P, by kinetic energy) gives −0.19. The harvesting figure e₃₁,f²/ε is up to 0.29 GPa, with the normal along (x, y, z) = (0.29, 0.29, 0.91), where e₃₁,f is 0.27 C/m² in size and the film's relative permittivity is 29.5.", "In size, the largest longitudinal d is 1.7 pC/N, along (x, y, z) = (0.58, 0.58, 0.58). The largest voltage coefficient g of a plate with electrodes on its faces, which is d over the free crystal's permittivity, both along its normal, is 7.0 mV m/N, along (x, y, z) = (0.59, 0.59, 0.55). The largest shear coefficient of any cut is 19.4 pC/N in size, with the field along c, and the shear in the plane normal to the field. The crystal isn't polar, so an equal pressure on all sides gives no polarisation.", "The remaining notes are on the crystal's structure and ground state.", "At its size, the gap in r²SCAN+rVV10 is typically 20 to 40% too narrow, by our tests, and can be under half the real one."]}, "run_times": {"this_property": ["r²SCAN+rVV10 finite-difference Γ-point phonons with their ground state (14 atoms, 5×5×5 k-mesh): 2.4 min on 16 vCPUs (AMD EPYC).", "r²SCAN DFPT permittivity and Born charges with their ground state (14 atoms, 5×5×5 k-mesh, further k-points of its own for the field's response): 73 s on 16 vCPUs (AMD EPYC).", "r²SCAN+rVV10 single point with Berry-phase polarisation, 5 runs (14 atoms, 6×6×6 k-mesh): 16 to 27 s each on 16 vCPUs (AMD EPYC), summing to 1.9 min.", "Together these used 88 vCPU-minutes."]}}